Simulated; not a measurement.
{"formula": "Bi2TeSe2", "space_group": "R-3m", "property": "point defect", "of": {"defect": "Te on Bi's site"}, "method": {"name": "DD-RSH-CAM supercell at one k-point, with the atoms held where r²SCAN+rVV10 left them after a search in PBEsol, and corrected for its size", "program": "VASP 6.6.1, with our DFT code for the band gap and the permittivities, and pydefect 0.10.1 for the correction", "known_error": "This sort of defect wasn't checked systematically, but donors' levels deeper than 0.1 eV were 0.4 eV from measured ones on average, and anion vacancies' 0.2 eV."}, "notes": ["Charges from +1 to −1 were calculated, in a supercell of 50 atoms whose images lie 11.2 Å apart. There, at one mean-value k-point, away from Γ, VASP relaxed ten defect structures with PBEsol, and then, with r²SCAN+rVV10, the best at each charge that the defect held. A relaxation stops, often at its first step in the second functional, once it is predicted to gain under 4 meV more in the first or 8 meV in the second, and that gain is counted. One that runs out of steps may have up to 50 meV left. The size correction (after Kumagai and Oba) uses a static permittivity of 16 to 104 by axis.", "The remaining notes are on the crystal's structure and ground state.", "The ground state's two gaps alone don't show whether spin–orbit coupling has inverted the bands.", "Without spin–orbit coupling, the gap in r²SCAN+rVV10 of a compound of Pb, Bi or Po can be far wider than the real one, as it is in PbTe and Bi₂Te₃.", "With spin–orbit coupling a gap in r²SCAN+rVV10 is usually too narrow, unless the bands are inverted, so it needn't be nearer the real one than the gap without."], "caution": "Some of these results are doubtful; see the notes after them.", "structure": {"cell": {"a": 4.236, "c": 29.873}, "sites": [["Bi", "6c", 0, 0, 0.4043], ["Te", "3a", 0, 0, 0], ["Se", "6c", 0, 0, 0.2122]], "relaxed_in": "r²SCAN+rVV10", "starting_structure": "a calculated one from the Materials Project"}, "values": {"host_band_gap_eV": 1.08, "stable_charges": [1, -1], "transition_levels": [{"charges": "+1/-1", "above_valence_band_eV": 0.73, "below_conduction_band_eV": 0.36}]}, "ground_state": {"method": "r²SCAN+rVV10", "program": "our DFT code", "energy_above_hull_meV_per_atom": 41, "magnetic_order": "none"}, "notes_on_the_results": {"notes": ["VASP then ran DD-RSH-CAM on three of the defect's structures and on the perfect cell, with the atoms held. Those are the states that were stable in r²SCAN or might become so, and the hybrid hasn't tested any other charge. The valence-band top is the perfect cell's highest level, moved by r²SCAN's step from its k-point to the true top, and the gap of 1.1 eV is DD-RSH-CAM's by our DFT code. These values leave out spin–orbit coupling, which narrows the ground state's gap by 0.92 eV. DD-RSH-CAM's share of exact exchange falls from 100% at short range to 5% at long range, which is the inverse of the crystal's electronic permittivity, and is half way between at 0.4 Å.", "As the Fermi level rises through the gap, the defect's charge goes from +1 to −1. (+1/−1) lies 0.73 eV above the valence-band top and 0.36 eV below the conduction-band bottom. It takes more than one electron at once (negative U), and there the charge 0 lies 0.20 eV higher.", "Counting from the valence-band top, the study from r²SCAN+rVV10's energies, in HSE06's gap of 1.2 eV, has (+1/−1) at 0.77 eV. That puts (+1/−1) 0.43 eV below HSE06's conduction-band bottom.", "At a charge of +1, it has 3 Se at 2.74 to 2.77 Å and 3 Te at 3.13 Å, where Bi had 3 Se at 2.87 Å and 3 Te at 3.24 Å. At a charge of −1, it has 3 Se at 2.74 to 2.77 Å, where Bi had 3 Se at 2.87 Å and 3 Te at 3.24 Å, and lies 1.3 Å off the site.", "Places off the site weren't searched at a charge of +1, and so small an ion may lie lower at one. Only the nearest neighbours are listed, so longer bonds may be left out.", "The remaining notes are on the crystal's structure and ground state.", "Another structure of this formula, one from the Materials Project in space group R3m, lies 40 meV per atom below the crystal."]}, "run_times": {"this_property": ["Our DFT code, r²SCAN DFPT permittivity and Born charges with their ground state (5 atoms, 200 k-points, 1,350-point k-mesh for the density and further k-points of its own for the field's response): 5 s on one H100 GPU.", "Our DFT code, RPA@r²SCAN dielectric matrix at one q-point with its ground state (5 atoms, 4 k-points, 645 empty bands, 150 eV screening cutoff): 7 s on 16 vCPUs (AMD EPYC).", "Our DFT code, DD-RSH-CAM single point (5 atoms, 100 k-points): 24 s on 16 vCPUs (AMD EPYC).", "Our DFT code, DD-RSH-CAM's screened stand-in single point with band energies (5 atoms, 100 k-points, bands at 6 k-points): 64 s on 16 vCPUs (AMD EPYC).", "Our DFT code, r²SCAN single point, 2 runs (5 atoms): 6 s (81 k-points) and 6 s (338 k-points) on 4 vCPUs (Intel Xeon).", "Our DFT code, r²SCAN single point with band energies, 4 runs (5 atoms): from 5 s (121 k-points, bands at 4 k-points) to 8 s (81 k-points, bands at 59 k-points) on 4 vCPUs, summing to 26 s.", "Our DFT code, HSE06 single point with band energies (5 atoms, 100 k-points, bands at 7 k-points): 65 s on 16 vCPUs (AMD EPYC).", "Our DFT code, r²SCAN DFPT Γ-point phonons, permittivity and Born charges with their ground state (5 atoms, 200 k-points, 1,350-point k-mesh for the density and further k-points of its own for the field's response): 44 s on 16 vCPUs (AMD EPYC).", "pydefect, finite-size charge corrections, 11 runs: 2 to 3 s each on 4 vCPUs, summing to 26 s.", "Its runs, timed or not, include those on the perfect crystal, and the semilocal search for the defect's structures."]}}